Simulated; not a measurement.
{"formula": "Y2TiTaSi2", "space_group": "P-4m2", "property": "magnetic ground state among collinear orders", "method": {"name": "r²SCAN", "program": "dft", "known_error": "On metals with no moment on V to Ni or in an f shell in our tests, it told rightly whether a magnet has a net moment or is an antiferromagnet in 4 of 7, gave moments to 7 of 18 that have no magnetic order, and made weak magnets' moments several times too large. Its competing phases and elements may have used any of our builds. Put on one zero, their energies agreed within 0.13 meV per atom in nine of ten, but about one magnetic run in fifty ended in another state."}, "notes": ["The moments are spins alone, and a site's is that within a sphere whose radius is about 0.4 of its atom's shortest bond.", "The values with spin–orbit coupling rest on a further run, with no atom moved and the spins started along c. All the others leave it out."], "caution": "Some of these results are doubtful; see the notes after them.", "structure": {"cell": {"a": 4.003, "c": 7.717}, "sites": [["Y", "2g", 0, 0.5, 0.3473], ["Ti", "1a", 0, 0, 0], ["Ta", "1b", 0.5, 0.5, 0], ["Si", "2g", 0, 0.5, 0.765]], "relaxed_in": "r²SCAN", "starting_structure": "a calculated one from the Open Quantum Materials Database"}, "values": {"magnetic_order": "antiferromagnetic", "kind_of_order_is_decided_in_this_method": true, "net_moment_μB_per_formula_unit": 0.0, "site_moments_μB": {"Y": [0.16, -0.16]}, "with_spin_orbit": {"sizes_of_spin_moments_μB": {"Y": 0.16}}, "without_it_on_the_same_k_points": {"sizes_of_spin_moments_μB": {"Y": 0.16}}, "list_of_orders": [{"order": "the ground state's order (spins opposed in all of the Y–Y pairs at 6.06 Å)", "energy_meV_per_magnetic_atom": -5.9}, {"order": "weak moments (0.1 μB on Y and 0.1 μB on Ti)", "energy_meV_per_magnetic_atom": 0}, {"order": "spins opposed in half of the Ti–Ti pairs at 4.00 Å (0.1 μB on Y and 0.2 μB on Ti)", "energy_meV_per_magnetic_atom": 16.5}]}, "ground_state": {"method": "r²SCAN", "program": "dft", "energy_above_hull_meV_per_atom": 19}, "notes_on_the_results": {"notes": ["By their coarse meshes of k-points, the list's energies can be several meV off.", "Spins are parallel out to 5.66 Å, and opposed in all of the Y–Y pairs at 6.06 Å and in none at 6.75 Å. The spins form (001) layers 2.4 to 5.4 Å apart, two up and two down. Only some starts reach its moments, and DFT often gives such a metal moments that the real one lacks, so this one's may not be real.", "This is the lowest state found from seven collinear starts. The list's distances and energies, per Y, are from rougher runs with fewer k-points, on the structure relaxed from parallel spins. With the full k-points, and relaxed only where that promised a gain, this state lies 6.0 meV per Y below parallel spins. Relaxing this order promised next to no gain, so its structure is the one to which the parallel start relaxed. The list leaves out the state without moments, which lies at +33."]}}